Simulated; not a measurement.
{"material": "Pnma Ir₂Si(010) on R32 Ni₃Se₂(01-12)", "family": "joints between two conductors", "design": {"substrate": "Ni3Se2", "film": "Ir2Si", "fit": 1}, "method": "One abrupt interface between two stoichiometric slabs in vacuum, at 0 K, with the film strained to the substrate. Indices are on the axes of each space group's standard setting. Each crystal was relaxed beforehand in r²SCAN+rVV10 in VASP. The learned potential PET-MAD ranked its faces and endings, and with D3 chose the arrangement, and but for magnetic metals and some other magnets set the film's thinning and inner displacements and each slab's far face, which DFT holds as they are. r²SCAN+rVV10 in our DFT code (PAW, 480 eV, dipole correction) relaxed up to 6 Å on each side of the interface, and the same atoms of each slab alone, for up to three pairs of endings. The values are those of the pair with the highest work of separation less the cost of its two cuts, which is the potential's less what the bare slabs gain in DFT.", "check_against_measurements": {"summary": "The works were compared with published values for 30 pairs. The 6 pairs of solid elements, whose values rest on estimated surface energies, were 0.27 J/m² off (root mean square), but the 24 of a metal on a carbide, nitride or boride, mostly measured as liquid drops and then raised by 28% (the median by which the solid metals' calculated surface energies exceed their liquids' measured surface tensions), were 1.3 J/m² too high on average, and their differences hardly beat predicting none (1.15 against 1.26 J/m²). The work functions of 41 faces, nearly all of elements, were 0.31 eV off, and 0.11 eV too low on average. Works between other compounds, and the distance, are unchecked. About a fifth of the library was added after this comparison: most of its magnets, ordered alloys and semimetals, every crystal of over 24 atoms, and those with Pr, Nd or a noble gas.", "properties": {"work of separation": {"bar": "missed, with an error in a change of 1.18 J/m², against a bar of 0.45 and 1.44 for predicting no change", "least_change_taken_as_resolved": "1.45 J/m²"}, "contact potential": {"bar": "missed, with an error in a change of 0.41 eV, against a bar of 0.30 and 0.82 for predicting no change", "least_change_taken_as_resolved": "0.45 eV"}}}, "warnings": ["Nothing tests how far the two crystals would react in time, or whether this interface could be grown. Other faces, endings or oxygen contents can give very different values."], "caution": "Some of these results are doubtful; see the notes after them.", "substrate": {"formula": "Ni3Se2", "space_group": "R32", "lattice_lengths_A": [5.96, 5.96, 7.173], "face": "(01-12)", "cells_in_the_ending": 1, "outer_planes_before_relaxing": "Se, Ni at 0.8 Å, Ni at 1.5 Å, Ni at 2.3 Å (the cut goes through a plane of Se₂, and leaves it partly filled, with Se)", "on_the_relaxed_bare_face": "each element's outermost atom lies at a depth of 0.0 Å for Se and 0.8 Å for Ni", "bare_work_function_eV": 4.9}, "film": {"formula": "Ir2Si", "space_group": "Pnma", "lattice_lengths_A": [5.265, 3.976, 7.646], "face": "(010)", "cells_in_the_ending": 1, "outer_planes_before_relaxing": "Ir₄Si₂, Ir₄Si₂ at 2.0 Å", "on_the_relaxed_bare_face": "each element's outermost atom lies at a depth of 0.0 Å for Si and 0.1 Å for Ir", "note": "The lattice lengths are the unstrained crystal's, and the bare levels the strained film's.", "bare_work_function_eV": 5.32}, "fit": "2 cells of Ir₂Si(010) on 3 of Ni₃Se₂(01-12), with [001] along [2-201], in 74.9 Å² and 132 atoms; the film is strained by −2.3% and −4.8% in the plane and +3.8% along its normal", "values": {"work_of_separation_J_per_m2": 2.15, "shortest_distance_across_A": 2.26, "contact_potential_eV": 0.42}, "standard_errors": {}, "definitions": {"work_of_separation_J_per_m2": "The energy to part the interface into two relaxed slabs, with the film still strained.", "shortest_distance_across_A": "The shortest distance between an atom of the substrate and one of the film.", "contact_potential_eV": "The film's work function less the substrate's, on the bare faces that join."}, "search": ["the learned potential PET-MAD, with D3's dispersion, relaxed 32 placings, and has a work of separation of 2.23 J/m² for this one", "Ni₃Se₂ ends, before relaxing and in one cell of its face, in Se, Ni at 0.8 Å, Ni at 1.5 Å, Ni at 2.3 Å (the cut goes through a plane of Se₂, and leaves it partly filled, with Se)", "Ir₂Si ends, before relaxing and in one cell of its face, in Ir₄Si₂, Ir₄Si₂ at 2.0 Å"], "other_endings": [], "bonding": "shortest distance across 2.26 Å (Si–Ni, the film's atom first); contacts within 1.17 times their covalent radii and 0.7 Å of both atoms' shortest: Si–Ni 12.0 per nm² at 2.26–2.68 Å, Ir–Se 9.3 per nm² at 2.38–2.88 Å, Ir–Ni 17.4 per nm² at 2.56–3.02 Å", "structure": {"cell_A": [[4.19, 5.96, 0.0], [-8.38, 5.96, 0.0], [0.0, 0.0, 38.4]], "symbols": "Se Ni Ni Ni Se Se Ni Ni Ni Se Se Ni Ni Ni Se Se Ni Ni Ni Se Se Ni Ni Ni Se Se Ni Ni Ni Se Se Ni Ni Ni Se Se Ni Ni Ni Se Se Ni Ni Ni Se Se Ni Ni Ni Se Se Ni Ni Ni Se Se Ni Ni Ni Se Ir Ir Ir Ir Si Si Ir Ir Ir Ir Si Si Ir Ir Ir Ir Si Si Ir Ir Ir Ir Si Si Ir Ir Ir Ir Si Si Ir Ir Ir Ir Si Si Ir Ir Ir Ir Si Si Ir Ir Ir Ir Si Si Ir Ir Ir Ir Si Si Ir Ir Ir Ir Si Si Ir Ir Ir Ir Si Si Ir Ir Ir Ir Si Si", "substrate_atoms": 60, "positions_from_the_learned_potential_A": [[-3.42, 8.88, 7.52], [-1.33, 9.35, 8.34], [-0.01, 7.49, 9.19], [-3.34, 9.74, 9.75], [-3.18, 5.95, 10.44], [-1.24, 8.95, 10.59], [-1.12, 6.71, 11.26], [-4.29, 4.49, 11.97], [-3.23, 6.7, 12.7], [-3.18, 8.94, 13.41], [-1.16, 5.96, 13.51], [-1.11, 9.71, 14.21], [-0.1, 7.52, 14.84], [-3.19, 9.67, 15.73], [-3.5, 5.89, 16.51], [-1.03, 8.91, 16.48], [-1.21, 6.56, 16.91], [-4.31, 10.33, 18.02], [-2.96, 6.37, 18.73], [-1.18, 4.92, 18.54], [0.77, 2.92, 7.52], [-5.52, 9.35, 8.34], [-4.2, 7.49, 9.19], [0.85, 3.78, 9.75], [-7.37, 5.95, 10.44], [-5.43, 8.95, 10.59], [-5.31, 6.71, 11.26], [-4.29, 10.45, 11.97], [-7.42, 6.7, 12.7], [1.01, 2.98, 13.41], [-5.35, 5.96, 13.51], [-5.29, 9.68, 14.22], [-4.18, 7.43, 14.9], [0.95, 3.62, 15.7], [-7.33, 5.92, 16.66], [-5.29, 8.74, 16.38], [-5.42, 6.37, 18.14], [-1.7, 2.63, 18.66], [0.39, 0.78, 18.8], [-2.85, 8.74, 18.68], [-3.42, 2.92, 7.52], [-1.33, 3.39, 8.34], [-0.01, 1.53, 9.19], [-3.34, 3.78, 9.75], [1.01, 5.95, 10.44], [-1.24, 2.99, 10.59], [3.07, 6.71, 11.26], [-0.1, 4.49, 11.97], [0.96, 6.7, 12.7], [-3.18, 2.98, 13.41], [3.03, 5.96, 13.51], [-1.11, 3.69, 14.2], [0.03, 1.39, 14.95], [-3.18, 3.7, 15.73], [0.9, 5.95, 16.11], [-1.14, 2.73, 16.39], [2.91, 6.49, 17.14], [-4.12, 3.9, 18.5], [0.8, 6.52, 18.55], [1.84, 4.46, 18.4], [-1.45, 2.52, 30.77], [0.27, 0.49, 30.78], [0.54, 6.69, 30.79], [1.23, 3.17, 30.79], [-0.99, 4.79, 30.88], [2.47, 5.26, 30.88], [0.44, 4.87, 28.75], [-1.3, 6.87, 28.74], [2.55, 6.6, 28.72], [-2.22, 4.28, 28.72], [-0.08, 2.53, 28.81], [0.72, 8.14, 28.81], [-1.49, 2.55, 26.72], [0.22, 0.52, 26.72], [0.58, 6.73, 26.7], [1.19, 3.13, 26.7], [-0.95, 4.87, 26.69], [2.42, 5.19, 26.69], [0.45, 4.86, 24.65], [-1.28, 6.86, 24.65], [2.59, 6.64, 24.63], [-2.22, 4.23, 24.67], [-0.11, 2.54, 24.63], [0.73, 8.14, 24.65], [-1.5, 2.56, 22.53], [0.25, 0.55, 22.53], [0.61, 6.72, 22.63], [1.19, 3.16, 22.61], [-0.98, 4.89, 22.59], [2.45, 5.22, 22.52], [0.36, 4.8, 20.54], [-1.23, 6.92, 20.63], [2.54, 6.7, 20.51], [-2.42, 4.33, 20.57], [-0.0, 2.46, 20.43], [0.69, 8.2, 20.22], [-5.64, 5.5, 30.77], [-3.92, 3.47, 30.78], [-3.65, 9.67, 30.79], [-2.96, 6.15, 30.79], [-5.18, 7.77, 30.88], [-1.72, 8.24, 30.88], [-3.75, 7.85, 28.75], [-5.49, 9.85, 28.74], [-1.64, 9.58, 28.72], [-6.41, 7.26, 28.72], [-4.27, 5.51, 28.81], [-3.47, 11.12, 28.81], [-5.68, 5.53, 26.72], [-3.97, 3.5, 26.72], [-3.61, 9.71, 26.7], [-3.0, 6.11, 26.7], [-5.14, 7.85, 26.69], [-1.77, 8.17, 26.69], [-3.75, 7.83, 24.67], [-5.47, 9.86, 24.65], [-1.63, 9.61, 24.68], [-6.45, 7.24, 24.67], [-4.28, 5.48, 24.66], [-3.47, 11.16, 24.66], [-5.67, 5.51, 22.61], [-3.96, 3.5, 22.64], [-3.62, 9.76, 22.64], [-3.02, 6.09, 22.67], [-5.17, 7.86, 22.68], [-1.79, 8.19, 22.6], [-3.75, 7.82, 20.7], [-5.46, 9.86, 20.48], [-1.61, 9.62, 20.57], [-6.33, 7.23, 20.58], [-4.49, 5.59, 20.23], [-3.47, 11.14, 20.45]], "relaxed_positions_A": [[-3.42, 8.88, 7.52], [-1.33, 9.35, 8.34], [-0.01, 7.49, 9.19], [-3.34, 9.74, 9.75], [-3.18, 5.95, 10.44], [-1.24, 8.95, 10.59], [-1.12, 6.71, 11.26], [-4.29, 4.49, 11.97], [-3.23, 6.7, 12.7], [-3.18, 8.94, 13.41], [-1.16, 5.96, 13.51], [-1.09, 9.7, 14.21], [-0.08, 7.52, 14.84], [-3.21, 9.69, 15.71], [-3.19, 5.93, 16.36], [-1.03, 8.97, 16.43], [-1.01, 6.64, 17.01], [-4.26, 10.43, 18.13], [-2.84, 6.68, 18.64], [-1.17, 5.05, 18.72], [0.77, 2.92, 7.52], [-5.52, 9.35, 8.34], [-4.2, 7.49, 9.19], [0.85, 3.78, 9.75], [-7.37, 5.95, 10.44], [-5.43, 8.95, 10.59], [-5.31, 6.71, 11.26], [-4.29, 10.45, 11.97], [-7.42, 6.7, 12.7], [1.01, 2.98, 13.41], [-5.35, 5.96, 13.51], [-5.27, 9.67, 14.22], [-4.22, 7.45, 14.92], [0.95, 3.64, 15.66], [-7.39, 5.97, 16.64], [-5.3, 8.81, 16.44], [-5.21, 6.59, 17.34], [-1.94, 2.79, 18.72], [0.4, 0.9, 18.86], [-2.67, 8.99, 18.81], [-3.42, 2.92, 7.52], [-1.33, 3.39, 8.34], [-0.01, 1.53, 9.19], [-3.34, 3.78, 9.75], [1.01, 5.95, 10.44], [-1.24, 2.99, 10.59], [3.07, 6.71, 11.26], [-0.1, 4.49, 11.97], [0.96, 6.7, 12.7], [-3.18, 2.98, 13.41], [3.03, 5.96, 13.51], [-1.09, 3.67, 14.21], [-0.02, 1.42, 14.97], [-3.12, 3.68, 15.7], [0.96, 5.93, 16.06], [-1.09, 2.81, 16.47], [2.8, 6.59, 17.31], [-4.11, 4.37, 18.06], [0.73, 6.66, 18.9], [1.91, 4.7, 18.51], [-1.38, 2.7, 30.91], [0.34, 0.68, 30.92], [0.61, 6.87, 30.92], [1.29, 3.36, 30.93], [-0.93, 4.98, 31.02], [2.53, 5.45, 31.02], [0.51, 5.05, 28.89], [-1.23, 7.05, 28.88], [2.62, 6.79, 28.86], [-2.15, 4.47, 28.86], [-0.02, 2.72, 28.95], [0.79, 8.33, 28.95], [-1.42, 2.74, 26.86], [0.29, 0.71, 26.86], [0.65, 6.92, 26.84], [1.25, 3.32, 26.84], [-0.88, 5.06, 26.83], [2.49, 5.38, 26.83], [0.52, 5.04, 24.79], [-1.22, 7.06, 24.75], [2.66, 6.85, 24.77], [-2.17, 4.41, 24.78], [-0.05, 2.73, 24.74], [0.8, 8.32, 24.77], [-1.39, 2.81, 22.61], [0.28, 0.7, 22.66], [0.67, 6.94, 22.73], [1.32, 3.33, 22.76], [-0.96, 5.17, 22.75], [2.46, 5.4, 22.63], [0.2, 4.81, 20.76], [-1.21, 7.12, 20.73], [2.61, 6.84, 20.63], [-2.87, 4.7, 20.47], [0.06, 2.52, 20.48], [0.79, 8.37, 20.58], [-5.57, 5.68, 30.91], [-3.85, 3.66, 30.92], [-3.58, 9.85, 30.92], [-2.9, 6.34, 30.93], [-5.12, 7.96, 31.02], [-1.66, 8.43, 31.02], [-3.68, 8.03, 28.89], [-5.42, 10.03, 28.88], [-1.57, 9.77, 28.86], [-6.34, 7.45, 28.86], [-4.21, 5.7, 28.95], [-3.4, 11.31, 28.95], [-5.61, 5.72, 26.86], [-3.9, 3.69, 26.86], [-3.54, 9.9, 26.84], [-2.94, 6.3, 26.84], [-5.07, 8.04, 26.83], [-1.7, 8.36, 26.83], [-3.7, 8.02, 24.8], [-5.37, 10.08, 24.76], [-1.54, 9.77, 24.82], [-6.41, 7.44, 24.83], [-4.21, 5.67, 24.8], [-3.35, 11.32, 24.74], [-5.63, 5.7, 22.84], [-3.9, 3.71, 22.76], [-3.55, 9.89, 22.65], [-2.98, 6.33, 22.73], [-5.07, 8.03, 22.78], [-1.72, 8.39, 22.71], [-3.75, 7.94, 20.68], [-5.5, 9.99, 20.57], [-1.39, 9.95, 20.67], [-6.3, 7.31, 20.78], [-4.8, 6.0, 19.54], [-3.49, 11.27, 20.54]], "largest_force_eV_per_A": 0.048}, "notes_on_the_results": {"warnings": ["The joined cell has rearranged, moving an atom of Se in Ni₃Se₂ by 3.4 Å and an atom of Si in Ir₂Si by 1.3 Å, and another search could end elsewhere.", "The crystals have begun to react or mix, and the values include that. These atoms have lost at least half of their shortest bonds to their own crystal, and are bonded to the other: 1 Se of Ni₃Se₂ (from Ni to Ir)."]}, "run_times": ["structure search with the learned potential PET-MAD and D3 (132 atoms): 404 s on 16 vCPUs (AMD EPYC).", "r²SCAN+rVV10 relaxation of a slab in our DFT code, 3 runs (60 to 132 atoms): 84 to 795 s each on 16 vCPUs (AMD EPYC).", "r²SCAN+rVV10 single point of a slab in our DFT code (132 atoms): 274 s on 60 vCPUs (Intel Xeon).", "r²SCAN+rVV10 single point of a slab in our DFT code, 2 runs (60 to 72 atoms): 93 to 118 s each on 16 vCPUs (AMD EPYC)."]}